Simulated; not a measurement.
{"formula": "ZnPtCl6", "space_group": "C2", "property": "refractive index and optical absorption", "method": {"name": "r²SCAN+rVV10 by independent particles, moved to HSE06's gap, without excitons, local fields, phonons or spin–orbit coupling", "program": "dft", "known_error": "In our tests on 54 crystals with direct gaps over 1.2 eV, it missed the refractive index measured below the gap by 3% on average, while Abbe numbers were about a quarter too high, and absorption near the edge was often only half the measured."}, "notes": ["Local fields would lower the index and the absorption most for light polarised perpendicular to its layers. In our tests on four layered semiconductors, that index less the one within the layers was 0.2 to 0.6 too high, so a large birefringence may be half the real one, and a small one many times too small or of the wrong sign. If p, d or f levels of Pt form a band edge, spin–orbit coupling mixes them, which can brighten a weak or forbidden transition, though not one that parity forbids.", "If this gap lies between the filled and the empty d levels of Pt, excitations within that shell can absorb light far below it.", "The onsets share the error of HSE06's gap. We have no test on such crystals, and in our tests on nine compounds of Pd, Pt or Ir without moments, none an oxide, fluoride or chloride, HSE06 missed the measured gap by 0.3 eV on average, either way.", "Coordinates of k are in the reciprocal axes of the conventional cell.", "The remaining notes are on the crystal's structure and ground state.", "In our tests on compounds of Rh, Ir, Pd, Pt or Au with oxygen or a halogen, the gap in r²SCAN+rVV10 was typically 30 to 50% narrower than HSE06's, which may itself be too wide."], "values": {"refractive_index_at_long_wavelengths": 2.09, "electronic_permittivity": 4.38, "refractive_index_at_589_nm": 2.19, "refractive_index_at_589_nm_by_polarisation": {"nearly perpendicular to the ab plane": 2.14, "at 8° from a": 2.21, "along b": 2.22}, "birefringence_at_long_wavelengths": 0.064, "birefringence_at_589_nm": 0.079, "abbe_number": 14, "onset_of_direct_absorption_at_1_per_μm_eV": 3.46, "onset_above_band_gap_eV": 0.3, "onset_of_direct_absorption_at_10_per_μm_eV": 3.65, "direct_absorption_at_589_nm_per_μm": 0, "efficiency_of_an_ideal_solar_cell_0.5_μm_thick_by_direct_absorption_percent": 1.4}, "structure": {"cell": {"a": 6.09, "b": 10.492, "c": 6.062, "beta": 108.92}, "sites": [["Zn", "2a", 0, 0, 0], ["Pt", "2a", 0, 0.3338, 0], ["Cl", "4c", 0.2228, 0.1744, 0.2363], ["Cl", "4c", 0.2392, 0.3385, 0.7685], ["Cl", "4c", 0.2385, 0.4885, 0.2349]], "relaxed_in": "r²SCAN+rVV10", "starting_structure": "a guess, made by putting other elements into another crystal's structure, and relaxing or resizing it with learned potentials"}, "ground_state": {"method": "r²SCAN+rVV10", "program": "dft", "energy_above_hull_meV_per_atom": 0, "magnetic_order": "none"}, "notes_on_the_results": {"notes": ["Every transition is moved up by 1.10 eV, which makes the least direct gap 3.35 eV, as in HSE06. The band gap in HSE06 is 3.17 eV, and without phonons nothing is absorbed between the two.", "The transition across r²SCAN+rVV10's least direct gap, at a point near k = (0.45, 0, −0.44), is forbidden or nearly so: its Kane energy 2|p|²/m is under 0.01 eV. The first transition at that point whose mean Kane energy is 1 eV or more lies 2.60 eV higher.", "The polarisations' onsets lie close together: their spread, from where one reaches 1 per μm to where all do, is 0.04 eV.", "Up to 10 eV, the mean ε₂, smoothed by 0.1 eV, has peaks of 4.9 at 5.2 eV, 7.0 at 6.3 eV and 3.5 at 8.6 eV.", "Sunlight (AM1.5G) offers 1.2 mA/cm² above the band gap of 3.17 eV, of which a film 500 nm thick on a mirror, with no reflection at its front, absorbs 0.5 by direct transitions. With only the radiative loss of a perfect absorber with that gap, a film's efficiency would be 1.4%."]}, "run_times": {"this_property": ["HSE06 single point with band energies (8 atoms, 4×4×4 k-mesh, bands at 3 k-points): 17 s on 16 vCPUs (AMD EPYC).", "r²SCAN+rVV10 single point with independent-particle optics (8 atoms, 96 k-points, 24-point k-mesh for the optics, 76 bands, k·p interpolation between the k-points): 27 s on 4 vCPUs (AMD EPYC).", "r²SCAN+rVV10 single point with independent-particle optics (8 atoms, 96 k-points, 1 k-point for the optics, 20 empty bands): 23 s on 4 vCPUs (AMD EPYC).", "Together these used 7.9 vCPU-minutes."]}}